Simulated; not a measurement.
{"formula": "Ti3Nb4Mo2", "space_group": "C2/m", "property": "electric field gradients and quadrupole couplings", "method": {"name": "r²SCAN", "program": "dft", "known_error": "In our tests on 74 crystals, 83 quadrupole couplings of various elements lay typically 10% from the measured ones, and within 25% four times in five, though small ones can be far off."}, "notes": ["The gradients are for atoms at rest. Vzz is the tensor's principal value of largest size. A coupling is the size of eQVzz/h, for the isotope's tabulated quadrupole moment Q (Stone, IAEA, INDC(NDS)-0833, 2021). A site's number counts its element's sites in the structure's order."], "caution": "Some of these results are doubtful; see the notes after them.", "values": {"sites": {"Ti1": {"Vzz_1e21_V_per_m2": -1.93, "asymmetry": 0.13, "isotope": "49Ti", "quadrupole_coupling_size_MHz": 11.5, "highest_NQR_line_MHz": 2.46}, "Ti2": {"Vzz_1e21_V_per_m2": 0.48, "asymmetry": 0.72, "isotope": "49Ti", "quadrupole_coupling_size_MHz": 2.87, "highest_NQR_line_MHz": 0.581}, "Nb1": {"Vzz_1e21_V_per_m2": 2.62, "asymmetry": 0.96, "Vzz_axis": "at 83° to its shortest bond (to Mo)", "isotope": "93Nb", "quadrupole_coupling_size_MHz": 20.2, "highest_NQR_line_MHz": 3.11}, "Nb2": {"Vzz_1e21_V_per_m2": 4.13, "asymmetry": 0.08, "Vzz_axis": "at 49° to its shortest bond (to Ti)", "isotope": "93Nb", "quadrupole_coupling_size_MHz": 31.9, "highest_NQR_line_MHz": 5.32}, "Mo": {"Vzz_1e21_V_per_m2": 4.0, "asymmetry": 0.65, "isotope": "95Mo", "quadrupole_coupling_size_MHz": 2.13, "highest_NQR_line_MHz": 0.597}}}, "structure": {"cell": {"a": 13.754, "b": 3.225, "c": 7.156, "beta": 104.9}, "sites": [["Ti", "2a", 0, 0, 0], ["Ti", "4i", 0.1208, 0, 0.706], ["Nb", "4i", 0.2142, 0, 0.328], ["Nb", "4i", 0.4507, 0, 0.6534], ["Mo", "4i", 0.3309, 0, 0.9872]], "relaxed_in": "r²SCAN", "starting_structure": "a calculated one from the Alexandria database"}, "ground_state": {"method": "r²SCAN", "program": "dft", "energy_above_hull_meV_per_atom": 58, "magnetic_order": "none"}, "notes_on_the_results": {"notes": ["By Löwdin's projections, Nb1's d orbitals hold 4.42 electrons, and dxy + dx²−y² − (dxz + dyz)/2 − dz² is −0.02, with z along the axis of Vzz; Nb2's d orbitals hold 4.49 electrons, and dxy + dx²−y² − (dxz + dyz)/2 − dz² is −0.03, with z along the axis of Vzz. These counts move charge from anions to cations, so they compare only between sites with like neighbours, and to about 0.03 electron. A positive imbalance makes Vzz more positive, but uneven p orbitals, which aren't counted, often outweigh it.", "At Ti1, Ti2 and Mo, a coarser mesh of k-points may change the gradient by up to a quarter, or by 0.04 × 10²¹ V/m² where it is small.", "Where the asymmetry is near 1, Vzz's sign and axis say little."]}, "run_times": {"this_property": ["r²SCAN single point with electric field gradients, 2 runs (9 atoms): 21 s (1,280 k-points) and 37 s (2,700 k-points) on 16 vCPUs (AMD EPYC).", "r²SCAN single point (9 atoms, 648 k-points): 16 s on 16 vCPUs (AMD EPYC).", "Together these used 20 vCPU-minutes."]}}